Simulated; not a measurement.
{"title": "SF₄ breaking its S–F bond, on bare InAs(110)", "sort": "an etchant's dissociation", "process": "chemical etching, by neutral molecules or atoms in a vacuum, with no ions, light or solvent", "equation": "the surface + SF₄(g) → 2 F (each on 1 In) + SF₂ (on 1 As)", "notation": "A star marks an atom that is bound to the rest of the solid, a dot a dangling bond, and (g) one molecule or atom in the gas.", "surface": "bare InAs(110).", "molecules": ["SF₄, sulfur tetrafluoride"], "series": [{"series": "A molecule breaks one of its bonds on a bare surface (the surface: bare InAs(110))", "what_changes": "the etchant", "here": "SF₄"}, {"series": "A molecule breaks one of its bonds on a bare surface (the etchant: SF₄)", "what_changes": "the surface and its site", "here": "bare InAs(110)"}], "method": {"slab": "The slab was cut from the bulk crystal, with 5 atomic layers and a bare, relaxed back. The lowest 2 are held. For this record DFT relaxed all but the 24 held atoms of the slab's 60 (In₃₀As₃₀), in a periodic cell of 12.90 by 12.16 Å at 90° (1.57 nm²) that is 25 Å high.", "dft": "Plane-wave PAW DFT, with a cutoff of 570 eV (around which the plane waves fade out), a 2×2 mesh of k-points shifted from Γ by 0.5 and 0.5 of a step, Gaussian smearing of 0.01 eV and a dipole correction. Each gas is one molecule in a box, at the same cutoff. Structures were converged on r²SCAN+rVV10's own forces, to 0.03 eV/Å unless a doubt says otherwise, by our optimiser, in which a learned potential only chooses the next point. Each energy is then a single point with a search for lower electronic states, magnetic ones included. The values in HSE06-D3(BJ), rev-vdW-DF2, RPBE and ωB97M-V are such single points on r²SCAN+rVV10's structures, and not those methods' own minima or saddles. RPBE has no dispersion term, so can put a state that dispersion binds, as it does a large adsorbed molecule, far too high.", "search": "Paths were searched with the potential PET-MAD (PET-MAD-S 1.6, learned from r²SCAN without spin), with D3(BJ) added. From 6 choices of reacting atoms it relaxed 99 poses with the bonds half made, tried to climb from 17 of them to saddles, and drove the bonds from 10 other starts, and found 12 paths, repeats included. The choices were of these sorts: with only F drawn to In; with F drawn to In and S to As; with F drawn to In and S to In. 6 of the lowest paths were then tried in DFT. The record gives one that runs downhill from the gas if there is one, and otherwise the lowest, preferring those without side reactions. Each saddle has a negative curvature in DFT, and was followed down on both sides. A lower path, or another reaction altogether, may exist. Any barrier between the gas and the path's start wasn't searched for in DFT. Beside those counts, a second search from 40 new starts, with another learned potential, offered DFT two further paths. The path that is given came from it. The lowest product was sought from poses of the whole gas, and then by 617 relaxations in another learned potential, with the fragments set down at random sites or as in like cases' products. DFT relaxed 5 of the forms that those searches gave. The times that are listed leave out those searches' runs on the potentials.", "zero_point_terms": "They are harmonic, from the vibrations of 13 atoms at and around the reacting bonds, with all the others held.", "warnings": "The optimiser's points go through the program's interface for dynamics, which can warn of a trajectory's energy whenever the search jumps to an unrelated structure. A real change of electronic state at a given structure shows against its single point, and is then listed as a doubt."}, "known_errors": ["This sort of step hasn't been checked against measurements. Where 17 saddles from the same search were set against experiments, mostly for small molecules on silicon and metals, r²SCAN+rVV10's energy from the gas was off by 0.38 eV on average (70% of their mean size), and too low in 16.", "In a random 44 steps with a whole barrier, a harder search from another seed moved that by a mean 0.04 eV (3%), and lowered no highest saddle by over 0.05 eV, but in two it found only a barrier 0.3 or 0.5 eV (5 or 48%) higher. Of eight with a partial or stray path, it lowered one by 1.05 eV (75% of those barriers' mean). Of 11 with no barrier, it gave a saddle in one. ", "Energies are electronic ones, extrapolated to no smearing, with no zero-point, thermal or entropy terms and no spin–orbit coupling. They hold for this slab and coverage, and the slab's size wasn't varied for this case.", "The usual search tries only some starts, at nearby pairs of sites, so for a dissociation it can miss a much easier route, such as an attack from another side or by a farther atom."], "doubts": ["Some of these results are doubtful; see the notes after them."], "reacting_bonds": {"mechanism_searched": "One S–F bond parts. The halves were drawn towards open atoms of the surface, but are free to end anywhere, or to part further.", "site_and_mechanism": "with F drawn to In and S to In", "bonds_to_break": ["F64–S61"], "pairs_that_the_search_drew_together": ["In49–F64", "In51–S61"]}, "outcome": "One saddle was found on the path. The lowest product found with no other bond of the gas parted is F (on 1 In) + SF₃ (on 1 As).", "values": [{"quantity": "barrier", "definition": "The energy of the saddle less that of the path's start.", "eV": {"r²SCAN+rVV10": 0.09, "HSE06-D3(BJ)": 0.19, "rev-vdW-DF2": 0.07, "RPBE": 0.24, "ωB97M-V": 0.19}, "agreement": "The slab's 4 methods with dispersion span 0.12 eV.", "zero_point_term_to_add_eV": {"r²SCAN+rVV10": -0.02}}, {"quantity": "saddle's energy from the gas", "definition": "The energy of the saddle less that of the reactants apart. It's negative where the saddle lies below the gas's level.", "eV": {"r²SCAN+rVV10": -0.68, "HSE06-D3(BJ)": -0.41, "rev-vdW-DF2": -0.58, "RPBE": 0.24, "ωB97M-V": -0.27}, "agreement": "The slab's 4 methods with dispersion agree on the sign, and span 0.41 eV, or 60% of r²SCAN+rVV10's value. RPBE, without dispersion, has the opposite sign to r²SCAN+rVV10.", "zero_point_term_to_add_eV": {"r²SCAN+rVV10": -0.02}}, {"quantity": "reverse barrier", "definition": "The energy of the saddle less that of the path's end.", "eV": {"r²SCAN+rVV10": 0.75, "HSE06-D3(BJ)": 0.77, "rev-vdW-DF2": 0.86, "RPBE": 0.97, "ωB97M-V": 0.97}, "agreement": "The slab's 4 methods with dispersion span 0.22 eV, or 29% of r²SCAN+rVV10's value.", "zero_point_term_to_add_eV": {"r²SCAN+rVV10": 0.03}}, {"quantity": "reaction energy", "definition": "The energy of the path's end less that of the reactants apart. It's negative where the step releases energy. The product is the minimum in which this path ends, and may not be the lowest.", "eV": {"r²SCAN+rVV10": -1.43, "HSE06-D3(BJ)": -1.18, "rev-vdW-DF2": -1.44, "RPBE": -0.73, "ωB97M-V": -1.23}, "agreement": "The slab's 4 methods with dispersion agree on the sign, and span 0.26 eV, or 18% of r²SCAN+rVV10's value. RPBE, without dispersion, has the same sign as r²SCAN+rVV10.", "zero_point_term_to_add_eV": {"r²SCAN+rVV10": -0.05}}, {"quantity": "reaction energy to the lowest product found", "definition": "The energy of the same bond's splitting, to the lowest product of a separate search over sites and conformers, which a learned potential proposed and DFT relaxed. No path to that product was calculated. This case's series take this value. In it S61 is bonded to F62, F65, F63 and As55; F64 is bonded to In49.", "eV": {"r²SCAN+rVV10": -1.52, "HSE06-D3(BJ)": -1.46, "rev-vdW-DF2": -1.47, "RPBE": -0.88, "ωB97M-V": -1.49}, "agreement": "The slab's 4 methods with dispersion agree on the sign, and span 0.06 eV, or 4% of r²SCAN+rVV10's value. RPBE, without dispersion, has the same sign as r²SCAN+rVV10."}], "rate_constants": {"about": "log₁₀ of rates in s⁻¹ over one saddle at one site, by harmonic transition-state theory. Each takes its method's energies, and r²SCAN+rVV10's quantum vibrations of the atoms that the zero-point terms cover, with those under 50 cm⁻¹ raised to that. The spread is that of the methods with dispersion. It isn't the whole error, since tunnelling, other paths, anharmonic motion and the other atoms' entropy are left out. None is given where a barrier is too low for the theory, or from a molecule that the method binds by under 3kT. They haven't been checked against measurements, and aren't rates of growth or etching.", "tables": [{"of": "From the gas over the saddle. It's for a free site and an ideal gas at 1 Torr, and holds while adsorbed molecules mostly desorb again. None is given where they would mostly fill the site.", "rates": [{"celsius": 25, "log10_per_second": {"r²SCAN+rVV10": null, "HSE06-D3(BJ)": null, "rev-vdW-DF2": null, "RPBE": -3.7, "ωB97M-V": 4.8}}, {"celsius": 250, "log10_per_second": {"r²SCAN+rVV10": null, "HSE06-D3(BJ)": 4.4, "rev-vdW-DF2": null, "RPBE": -1.7, "ωB97M-V": 3.1}}, {"celsius": 600, "log10_per_second": {"r²SCAN+rVV10": null, "HSE06-D3(BJ)": 3.2, "rev-vdW-DF2": 4.3, "RPBE": -0.5, "ωB97M-V": 2.4}}]}, {"of": "From the path's start over the saddle. The molecule can desorb instead, so this doesn't rank gases by how readily they react.", "rates": [{"celsius": 25, "log10_per_second": {"r²SCAN+rVV10": 11.0, "HSE06-D3(BJ)": 9.3, "rev-vdW-DF2": 11.4, "RPBE": null, "ωB97M-V": 9.3}, "spread_in_decades": 2.1}, {"celsius": 250, "log10_per_second": {"r²SCAN+rVV10": 11.5, "HSE06-D3(BJ)": 10.6, "rev-vdW-DF2": 11.8, "RPBE": null, "ωB97M-V": 10.6}, "spread_in_decades": 1.2}, {"celsius": 600, "log10_per_second": {"r²SCAN+rVV10": 11.9, "HSE06-D3(BJ)": 11.3, "rev-vdW-DF2": 12.0, "RPBE": null, "ωB97M-V": 11.3}, "spread_in_decades": 0.7}]}, {"of": "Backwards from the path's end over the saddle.", "rates": [{"celsius": 25, "log10_per_second": {"r²SCAN+rVV10": -1.2, "HSE06-D3(BJ)": -1.6, "rev-vdW-DF2": -3.0, "RPBE": -4.9, "ωB97M-V": -4.8}, "spread_in_decades": 3.6}, {"celsius": 250, "log10_per_second": {"r²SCAN+rVV10": 4.4, "HSE06-D3(BJ)": 4.1, "rev-vdW-DF2": 3.3, "RPBE": 2.3, "ωB97M-V": 2.3}, "spread_in_decades": 2.1}, {"celsius": 600, "log10_per_second": {"r²SCAN+rVV10": 7.3, "HSE06-D3(BJ)": 7.2, "rev-vdW-DF2": 6.7, "RPBE": 6.0, "ωB97M-V": 6.0}, "spread_in_decades": 1.3}]}]}, "states": {"about": "All of these are r²SCAN+rVV10's, unless a key names another method. An atom's number is its place in the cell, and a bonded neighbour is any atom within about 1.3 times the sum of the covalent radii, which at a saddle can be a mere contact. Energies count from the surface before the step, with any arriving gas far away. An imaginary wavenumber is from DFT's curvature along a direction that the optimiser's model gave, so its size is a lower limit. A slab's gap and edges are those of the whole thin slab at its k-points, surface states and underside included, so they aren't the material's own. Those points omit Γ, so they can overstate even the slab's gap, and serve only to compare states. Where a molecule has no bound empty level, its LUMO is a state of its box. The dipole is the whole cell's, and is positive where its positive end is on top.", "in_order": [{"state": "the surface before the step", "is": "a minimum", "bonded_neighbours_Å": {"In49": "As43 2.60, As55 2.61, As59 2.61", "In51": "As45 2.60, As55 2.61, As57 2.61"}, "bader_charges_e": {"In49": 0.74, "In51": 0.74}, "gap_eV": {"r²SCAN+rVV10": 1.69, "HSE06-D3(BJ)": 2.0}, "band_edges_from_the_vacuum_eV": {"r²SCAN+rVV10": {"highest_filled": -5.4, "lowest_empty": -3.71}, "HSE06-D3(BJ)": {"highest_filled": -5.54, "lowest_empty": -3.54}}, "dipole_e_Å": 0.0}, {"state": "the arriving gas", "is": "a molecule of SF₄", "lengths_Å": {"F64–S61": 1.66}, "bonded_neighbours_Å": {"S61": "F62 1.56, F63 1.56, F65 1.66, F64 1.66", "F64": "S61 1.66"}, "bader_charges_e": {"S61": 2.69, "F64": -0.66}, "homo_lumo_gap_eV": {"r²SCAN+rVV10": 5.69, "HSE06-D3(BJ)": 7.04}}, {"state": "the path's start", "is": "a minimum", "energy_eV": -0.77, "lengths_Å": {"F64–S61": 2.0, "In49–F64": 2.2, "In51–S61": 3.93}, "bonded_neighbours_Å": {"In49": "F64 2.20, As43 2.62, As55 2.64, As59 2.64", "In51": "As55 2.60, As57 2.60, As45 2.62", "S61": "F62 1.56, F65 1.61, F63 1.62, F64 2.00, As56 2.80", "F64": "S61 2.00, In49 2.20"}, "bader_charges_e": {"In49": 0.98, "In51": 0.73, "S61": 2.34, "F64": -0.69, "sum over the atoms from the gas": -0.38}, "gap_eV": {"r²SCAN+rVV10": 1.63, "HSE06-D3(BJ)": 1.98}, "dipole_e_Å": -0.11, "other_bonds_since_the_reactants": "As56–S61 formed"}, {"state": "the saddle", "is": "a saddle", "energy_eV": -0.68, "lengths_Å": {"F64–S61": 2.15, "In49–F64": 2.14, "In51–S61": 3.51}, "imaginary_wavenumber_per_cm": 75, "bonded_neighbours_Å": {"In49": "F64 2.14, As55 2.63, As43 2.63, As59 2.66", "In51": "As55 2.59, As57 2.62, As45 2.67", "S61": "F62 1.56, F65 1.61, F63 1.76, As56 2.57", "F64": "In49 2.14"}, "bader_charges_e": {"In49": 1.02, "In51": 0.82, "S61": 2.04, "F64": -0.71, "sum over the atoms from the gas": -0.67}, "gap_eV": {"r²SCAN+rVV10": 1.65, "HSE06-D3(BJ)": 2.0}, "dipole_e_Å": -0.19, "other_bonds_since_the_reactants": "As56–S61 formed"}, {"state": "the path's end", "is": "a minimum", "energy_eV": -1.43, "lengths_Å": {"F64–S61": 2.24, "In49–F64": 2.14, "In51–S61": 4.11}, "bonded_neighbours_Å": {"In49": "F64 2.14, As43 2.62, As55 2.63, As59 2.68", "In51": "F63 2.13, As45 2.62, As55 2.63, As57 2.67", "S61": "F62 1.61, F65 1.61, As56 2.39", "F64": "In49 2.14"}, "bader_charges_e": {"In49": 1.02, "In51": 1.03, "S61": 1.63, "F64": -0.75, "sum over the atoms from the gas": -1.21}, "gap_eV": {"r²SCAN+rVV10": 1.29, "HSE06-D3(BJ)": 1.67}, "dipole_e_Å": -0.12, "other_bonds_since_the_reactants": "In51–F63 and As56–S61 formed, and S61–F63 parted"}]}, "structures": {"about": "Positions in Å of the reacting groups and the atoms that hold them, with the vacuum along +z. The minima and saddles are r²SCAN+rVV10's. The slab is periodic in its plane, so two bonded atoms may be printed a cell apart.", "the path's start": "As43 4.29 -1.52 12.65; As45 8.59 -1.54 12.73; In49 4.36 0.21 14.62; In51 8.62 0.46 14.43; As55 6.46 1.72 15.14; As56 6.41 -4.44 14.94; As57 10.78 1.73 15.13; As59 2.21 1.65 15.17; S61 6.49 -2.12 16.50; F62 5.70 -2.97 17.54; F63 6.55 -0.87 17.53; F64 4.66 -1.45 16.03; F65 7.92 -2.64 17.03", "the saddle": "As43 4.30 -1.52 12.66; As45 8.58 -1.50 12.81; In49 4.42 0.19 14.66; In51 8.55 0.49 14.58; As55 6.41 1.84 15.12; As56 6.43 -4.53 14.87; As57 10.78 1.72 15.17; As59 2.24 1.62 15.18; S61 6.93 -2.28 16.01; F62 6.41 -2.74 17.40; F63 7.53 -0.81 16.77; F64 4.95 -1.44 15.94; F65 8.41 -2.86 16.24", "the path's end": "As43 4.26 -1.49 12.57; As45 8.65 -1.49 12.58; In49 4.39 0.05 14.69; In51 8.52 0.06 14.69; As55 6.45 1.59 15.22; As56 6.45 -4.45 14.67; As57 10.68 1.55 15.20; As59 2.23 1.55 15.20; S61 6.45 -2.97 16.55; F62 5.28 -3.78 17.31; F63 8.17 -1.77 15.74; F64 4.74 -1.78 15.72; F65 7.61 -3.79 17.31"}, "notes_on_the_results": {"doubts": ["By the path's end, S61–F63 parted too. The search didn't ask for that, and the energies include it.", "At the saddle none of the step's own bonds is clearly forming or breaking: each is either well beyond a bond's length or little changed by the unstable mode, in which F63 moves most. So it's either a very loose saddle or that of another motion on the way, such as a group's turning. Values that rest on it are this path's, and a better path may lie lower."]}, "run_times": ["search for the step's paths with the learned potential PET-MAD and D3(BJ) (65 atoms): 829 s on 16 vCPUs (AMD EPYC).", "starts for a second search with the learned potential PET-MAD and D3(BJ) (65 atoms): 201 s on 8 vCPUs (AMD EPYC).", "searches for saddles and their ends with a learned potential, and not DFT (65 atoms): 132 s on one shared H100.", "single points on a second search's paths with the learned potential PET-MAD and D3(BJ) (65 atoms): 31 s on 4 vCPUs (AMD EPYC).", "r²SCAN+rVV10 relaxation, with the learned potential PET-MAD choosing the steps, 9 runs (60 to 65 atoms): 86 to 327 s each on 16 vCPUs (AMD EPYC, AMD EPYC 9755, Intel Xeon, Intel Xeon 6975P-C, Intel Xeon Platinum 8488C).", "r²SCAN+rVV10 single point, with a search for lower electronic states, 12 runs (60 to 65 atoms): 125 to 483 s each on 16 vCPUs (AMD EPYC, AMD EPYC 9755, Intel Xeon, Intel Xeon 6975P-C).", "r²SCAN+rVV10 relaxation of a molecule in the DFT code, with the learned potential PET-MAD choosing the steps (5 atoms): 26 s on 8 vCPUs (AMD EPYC).", "r²SCAN+rVV10 single point of a molecule in the DFT code, with a search for lower electronic states (5 atoms): 24 s on 8 vCPUs (AMD EPYC).", "r²SCAN+rVV10 search for saddles and their ends in the DFT code, with the learned potential PET-MAD choosing the steps (65 atoms): 1,879 s on 16 vCPUs (Intel Xeon).", "rev-vdW-DF2 single point, with a search for lower electronic states, 2 runs (60 to 65 atoms): 242 to 362 s each on 16 vCPUs (Intel Xeon, Intel Xeon Platinum 8259CL).", "RPBE single point, with a search for lower electronic states, 2 runs (60 to 65 atoms): 142 to 147 s each on 16 vCPUs (Intel Xeon, Intel Xeon 6975P-C).", "HSE06-D3(BJ) single point, with a search for lower electronic states, 2 runs (60 to 65 atoms): 26 to 31 s each on one H100.", "ωB97M-V single point, with a search for lower electronic states, 2 runs (60 to 65 atoms): 84 to 92 s each on one H100.", "rev-vdW-DF2 single point of a molecule in the DFT code, with a search for lower electronic states (5 atoms): 17 s on 8 vCPUs (AMD EPYC).", "RPBE single point of a molecule in the DFT code, with a search for lower electronic states (5 atoms): 8 s on 8 vCPUs (AMD EPYC).", "HSE06-D3(BJ) single point of a molecule in the DFT code, with a search for lower electronic states (5 atoms): 17 s on 8 vCPUs (AMD EPYC).", "ωB97M-V single point of a molecule in the DFT code, with a search for lower electronic states (5 atoms): 55 s on 8 vCPUs (AMD EPYC).", "rev-vdW-DF2 single points on 3 structures in the DFT code, with a search for lower electronic states (65 atoms): 411 s on 16 vCPUs (AMD EPYC).", "RPBE single points on 3 structures in the DFT code, with a search for lower electronic states (65 atoms): 649 s on 16 vCPUs (Intel Xeon).", "HSE06-D3(BJ) single points on 3 structures in the DFT code, with a search for lower electronic states (65 atoms): 86 s on one H100.", "ωB97M-V single points on 3 structures in the DFT code, with a search for lower electronic states (65 atoms): 251 s on one H100.", "r²SCAN+rVV10 force constants by finite differences in the DFT code, 4 runs (60 to 65 atoms): 1,591 to 3,228 s each on 16 vCPUs (AMD EPYC 9755, Intel Xeon 6975P-C).", "r²SCAN+rVV10 force constants by finite differences in the DFT code (5 atoms): 89 s on 8 vCPUs (AMD EPYC)."]}